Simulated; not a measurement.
{"property": "capture of carriers at a defect's level", "host": "monoclinic HfO₂", "formula": "HfO2", "space_group": "P2_1/c", "defect": "Ba on a site of Hf next to a vacancy of O", "symbol": "Ba_Hf–v_O", "level": "(+1/0)", "lies_on": "site 2 of O's 2 kinds (3 Hf at a mean 2.08 Å in the crystal)", "series": ["Capture at the levels of Ba_Hf–v_O in monoclinic HfO₂", "Capture at the (+1/0) level of Ba_Hf in monoclinic HfO₂, alone and with a neighbouring defect", "Capture at the (+1/0) level of v_O in monoclinic HfO₂, alone and with a neighbouring defect"], "method": "Every value is calculated by DFT, and not measured, in our plane-wave PAW DFT code. Each is under its method's name: the screened hybrid HSE06; DD-r²SCAN, which is r²SCAN with a share of 1/ε∞ = 0.22 of unscreened exact exchange; the middle-range hybrid HISS; or plain r²SCAN, whose gap is too narrow. The cell has 144 sites, on r²SCAN's lattice, with one mean-value k-point and smooth cutoffs centred on 510 eV (HSE06 and HISS) and 540 eV (DD-r²SCAN and r²SCAN). Each charge's start came from a search of many sites, shapes and spins in r²SCAN and HSE06, on an earlier build. HSE06 relaxed those starts. To find two states that a downhill path joins, one charge's structure is then given the other charge and relaxed. Each method relaxed both states at those spins, and followed each along the line through the minima, with closed shells kept unpolarised. Lower electronic states were searched for at both minima's structures, and not at the other points. The points take a looser SCF tolerance than the default, which moved a test's energy by under 0.2 meV. Where the carrier leaves its orbital on the defect, the difference of the two curves is extended as a straight line. Levels have Kumagai and Oba's correction (Phys. Rev. B 89, 195205), and count from that method's own band edges. The ions beyond the cell are added, as a second vibration that a point charge displaces, to the relaxation energies, Huang–Rhys factors, light, barriers and cross-sections. Cross-sections follow Alkauskas, Yan and Van de Walle (Phys. Rev. B 90, 075202), on each method's anharmonic curves. All take HSE06's electron–phonon coupling with the bands within 26 meV of the edge, uncorrected for the cell's charge, and a point charge's Sommerfeld factor at HSE06's harmonic mean mass. That analysis is by our own code. There is no spin–orbit coupling, dispersion term, vibrational entropy or narrowing of the gap by vibrations.", "lab_check": {"result": "This kind missed most of the marks that were set before it was compared with measurements. Only its levels passed. The figures are HSE06's, mostly for Si, Ge and GaN, and no gate oxide or silicon nitride was checked.", "levels": "Passed in HSE06 and DD-r²SCAN, and missed in the other two. 55 of 57 were found, and missed by 0.13 eV on average (10% of the gap), and by up to 0.67. DD-r²SCAN's missed by 0.13, HISS's by 0.18 and r²SCAN's by 0.28. Differences within a host missed by 0.14 eV, which is 90% of their mean size, though those over 0.2 eV had the right sign in 93% of pairs. The only three in oxides (Ga₂O₃ and ZnO) were all about 0.4 eV too shallow (34 to 71% of their depth). HSE06's gaps of GaN and AlN are 8% too narrow, and the other hybrids' 5 to 16% too wide. Oxides' gaps may be further off.", "relaxation_energies": "Missed. 20 were too large by 0.17 eV on average (53% of the measured mean), as an offset and not a factor, and the other hybrids' were larger still. In GaN about 0.07 eV of that comes from how the measured ones are defined. Changes within a host were good to 28%, and those over 0.1 eV had the right sign in 96% of pairs. Ten phonon energies were 37% too low, largely as they leave out the ions beyond the cell.", "light": "Missed. All 16 energies were too low, by 0.45 eV on average (17%; DD-r²SCAN's missed by 12% and HISS's by 11%) and by up to 1.3 in ZnO, though changes over 0.2 eV within a host all had the right sign. Ten widths in GaN were within 11% on average, but their order was unreliable.", "cross_sections": "Missed badly. 30 of 44 got a value. The 16 that release under three times their relaxation energy were off by a median factor of 10, and by up to 10⁵. The other 14 were off by a median factor of about 6,000, and by up to 10¹⁰ or more, nearly all too low, as were all 7 at attractive centres.", "barriers": "Missed. The cross-sections' own had a value for only 11, which missed by 0.02 eV on average, or as much as their size. Of the 16 classical barriers on the curves, 8 were under 0.1 eV, and the rest were 0.12 to 2.3 eV. So a high barrier or a small cross-section here doesn't show that the real capture is slow."}, "known_error": "A random sample, of 69 levels of 25 defects, was repeated in HSE06 in a cell about twice as large, at one k-point. In gaps over 2 eV the levels moved by 0.3% of the gap on average, the relaxation energies by 1.5% of their mean and the barriers by 5% of theirs. In narrower gaps those were 1.3%, 7% and 27%, the last mostly in a few cases. Cross-sections typically moved under twofold, but at worst by over 10⁵ (in Ge). By the later, fuller set of those repeats, about one in nine distances between the minima, and one in seven Huang–Rhys factors, moved by 10% or more. Searching 26 crossings in all coordinates changed their barriers by about 20% of their mean, and lowered 5 by over 0.1 eV. In a small cell, VASP's HSE06 repeated 172 sums of the two relaxation energies to 0.3% of their mean in the wider gaps, and to 0.5% in the narrower. In one more it ended in another electronic state, and was 55% higher. A barrier that rests on an extended curve is rough. Searching 61 defects again, with three times the random moves, found a lower state at 7 of their 183 stable charges (4%).", "definitions": "Q is the mass-weighted distance along the straight line from the higher charge's minimum (x = 0) to the lower's (x = 1). A charge's relaxation energy is its energy at the other's structure above its own minimum. Its phonon energy is from the cell's curvature along Q about that minimum, and its Huang–Rhys factor counts the phonons in its relaxation. A barrier on the curves is the least classical energy at which the two states meet, with the carrier at its band's edge. Tunnelling or a crossing off the line can make a real activation energy far lower, and a repulsive centre's field adds to it. Marcus's is (released − λ)²/4λ, for the mean relaxation energy λ, where the two are within twofold. A capture is inverted if it releases more than the final charge's relaxation energy. Light's energies are vertical ones, between the level and that band's edge. They're given where they lie in the gap and both charges keep the carrier on the defect, and don't show that it glows. A width is at half height, for a Gaussian. It takes one vibration along the line for all those in the cell, and so is narrower than they would give wherever soft and stiff ones both take part. A cross-section is for direct capture by many phonons alone, into one final structure, and is the coefficient over √(3kT/m), with the density-of-states mass. It leaves out capture through excited or hydrogen-like states, other vibrations, Auger capture and light, so a real one can be far larger. The carrier is taken to be in its band, though many oxides trap holes by themselves. A host's atom between the sites, with an empty site beside it, has sometimes just swung aside by about 1 Å, with its bonds whole. A small v is a vacancy.", "notes_with_values_in_HSE06_unless_they_name_another_method": ["In this host HSE06 traps a hole with no defect, about 0.11 eV from its band's edge. So a defect binds one only by as much as its level is deeper than that.", "Some of these results are doubtful; see the notes after them."], "band_gap_eV": {"HSE06": 5.72, "DD-r²SCAN": 6.58, "HISS": 6.58, "r²SCAN": 4.59}, "level_above_valence_band_eV": {"HSE06": 0.7, "DD-r²SCAN": 1.16, "HISS": 1.17, "r²SCAN": 0.11}, "distance_between_the_minima_u½Å": {"HSE06": 3.03, "DD-r²SCAN": 3.01, "HISS": 3.01, "r²SCAN": 2.72}, "longest_move_of_an_atom_Å": {"HSE06": 0.3, "DD-r²SCAN": 0.29, "HISS": 0.29, "r²SCAN": 0.24}, "part_of_each_relaxation_energy_from_ions_beyond_the_cell_eV": 0.28, "states": [{"charge": 1, "net_spin_μB": 1, "structure_in_HSE06": "One Ba lies 0.56 Å from a 7-fold site of Hf, with 8 O at 2.38 to 3.36 Å. A 3-fold site of O is empty, 1.55 Å from the Ba.", "relaxation_is_a_rough_one_from_an_extended_curve_in": "HSE06, DD-r²SCAN and r²SCAN", "relaxation_energy_eV": {"HSE06": 1.03, "DD-r²SCAN": 1.21, "HISS": 1.31, "r²SCAN": 0.65}, "phonon_energy_meV": {"HSE06": 29, "DD-r²SCAN": 30, "HISS": 32, "r²SCAN": 22}, "Huang_Rhys_factor": {"HSE06": 29.0, "DD-r²SCAN": 34.0, "HISS": 36.0, "r²SCAN": 20.0}}, {"charge": 0, "net_spin_μB": 0, "structure_in_HSE06": "One Ba lies 0.61 Å from a 7-fold site of Hf, with 8 O at 2.34 to 3.28 Å. A 3-fold site of O is empty, 1.48 Å from the Ba.", "relaxation_energy_eV": {"HSE06": 1.41, "DD-r²SCAN": 1.42, "HISS": 1.47, "r²SCAN": 1.1}, "phonon_energy_meV": {"HSE06": 32, "DD-r²SCAN": 33, "HISS": 34, "r²SCAN": 30}, "Huang_Rhys_factor": {"HSE06": 39.0, "DD-r²SCAN": 38.0, "HISS": 38.0, "r²SCAN": 30.0}}], "electron_capture": {"reaction": "Ba_Hf–v_O(+1) + e⁻ → Ba_Hf–v_O(0)", "centre": "attractive", "energy_released_eV": {"HSE06": 5.02, "DD-r²SCAN": 5.42, "HISS": 5.41, "r²SCAN": 4.48}, "barrier_rests_on_an_extended_curve_in": "HSE06", "barrier_on_the_curves_eV": {"DD-r²SCAN": "over 2.5", "HISS": "over 2.5"}, "Marcus's_barrier_eV": {"HSE06": "over 2.5", "DD-r²SCAN": "over 2.5", "HISS": "over 2.5", "r²SCAN": "over 2.5"}, "emitted_light_eV": {"HSE06": 3.62, "DD-r²SCAN": 4.0, "HISS": 3.94, "r²SCAN": 3.38}, "its_width_at_0_K_eV": {"HSE06": 0.59, "DD-r²SCAN": 0.58, "HISS": 0.59, "r²SCAN": 0.56}, "doubts_on_the_cross_section": "In HSE06 the capture releases over three times its relaxation energy, where one vibration gives far too little, and other routes usually take over. An attractive centre often captures much faster through its hydrogen-like states.", "direct_multiphonon_cross_section_at_300_K_cm²": {"HSE06": "under 1e-24", "DD-r²SCAN": "under 1e-24", "HISS": "under 1e-24", "r²SCAN": "under 1e-24"}, "in_HSE06": {"coupling_eV_per_u½Å": 0.0053, "coupling_taken_at": "Ba_Hf–v_O(+1)", "Sommerfeld_factor_at_300_K": 10.0}}, "hole_capture": {"reaction": "Ba_Hf–v_O(0) + h⁺ → Ba_Hf–v_O(+1)", "centre": "neutral", "energy_released_eV": {"HSE06": 0.7, "DD-r²SCAN": 1.16, "HISS": 1.17, "r²SCAN": 0.11}, "barrier_rests_on_an_extended_curve_in": "HSE06, DD-r²SCAN and r²SCAN", "barrier_on_the_curves_eV": {"HSE06": 0.03, "DD-r²SCAN": 0.0, "HISS": 0.0}, "Marcus's_barrier_eV": {"HSE06": 0.06, "DD-r²SCAN": 0.0, "HISS": 0.01, "r²SCAN": 0.17}, "absorbed_light_that_frees_the_carrier_eV": {"HSE06": 2.1, "DD-r²SCAN": 2.58, "HISS": 2.64, "r²SCAN": 1.21}, "doubts_on_the_cross_section": "A value over 1.4e-14 cm² passes what s-wave scattering allows at 300 K, so it only shows that the capture is very fast.", "direct_multiphonon_cross_section_at_300_K_cm²": {"HSE06": 2.9e-14, "DD-r²SCAN": 8.4e-14, "HISS": 7.4e-14, "r²SCAN": 8.3e-16}, "its_range_among_the_hybrids_in_decades": 0.5, "in_HSE06": {"coupling_eV_per_u½Å": 0.051, "coupling_taken_at": "Ba_Hf–v_O(+1)", "Sommerfeld_factor_at_300_K": 1.0, "coefficient_at_300_K_cm³_per_s": 1.9e-07, "cross_section_cm²": {"150 K": 3.5e-14, "450 K": 2.6e-14}, "its_activation_energy_near_300_K_eV": -0.01}}, "agreement_between_methods": {"the_level_lies": {"in the gap's lower half": "HSE06, DD-r²SCAN, HISS and r²SCAN"}, "the_lower_barrier_on_the_curves_is": {"the hole's": "HSE06, DD-r²SCAN, HISS and r²SCAN"}, "the_electron's_capture_is": {"inverted": "HSE06, DD-r²SCAN, HISS and r²SCAN"}, "the_hole's_capture_is": {"not inverted": "HSE06, DD-r²SCAN, HISS and r²SCAN"}, "range_of_λ_among_the_hybrids_as_percent_of_its_mean": 13}, "atoms_in_HSE06": {"orbital_that_takes_the_carrier": "By Löwdin's projections at x = 0.5 and one k-point, which can make like atoms differ, it has 55% on O3 (mostly p) and 16% on O12 (mostly p), and 6% on the half of the atoms that is furthest from the defect.", "bonds_and_near_distances_that_change_most_Å_from_+1_to_0": ["O3–O12 2.32 → 2.67", "Hf3–O3 2.253 → 2.049", "Hf4–O3 2.076 → 1.946", "O10–Ba1 3.420 → 3.534", "Hf4–O14 2.161 → 2.260", "O7–Ba1 2.633 → 2.727", "O9–Ba1 3.496 → 3.412", "Hf1–Ba1 3.614 → 3.552", "Hf2–Ba1 3.275 → 3.227"], "shortest_distances_between_a_vacancy's_neighbours_Å": ["Hf–Ba 3.27 → 3.23 (3.31 in the perfect crystal)", "Hf–Ba 3.61 → 3.55 (3.91 in the perfect crystal)", "Hf–Hf 3.88 → 3.88 (3.41 in the perfect crystal)"], "columns": "atom | place at x = 0, in Å from the defect's middle | move to x = 1, in Å | moments at x = 0 and 1, in μB | Bader charges likewise", "nearest_atoms": ["Ba1 | -0.63 0.40 -0.20 | 0.03 -0.07 0.03 | 0.05 0.00 | 1.57 1.55", "O1 | 2.54 -0.83 0.97 | 0.01 -0.01 0.00 | 0.00 0.00 | -1.44 -1.44", "Hf1 | 1.93 -2.12 -0.61 | 0.01 0.00 0.00 | 0.00 0.00 | 2.72 2.72", "O2 | -1.93 -0.97 -1.65 | -0.01 -0.01 -0.01 | 0.01 0.00 | -1.38 -1.38", "O3 | -0.03 2.69 -0.57 | 0.10 -0.20 -0.21 | 0.65 0.00 | -0.92 -1.34", "Hf2 | 1.43 0.34 2.34 | 0.01 0.01 -0.01 | 0.00 0.00 | 2.70 2.70", "O4 | 0.94 -1.09 -2.16 | 0.01 -0.01 -0.02 | 0.00 0.00 | -1.39 -1.40", "O5 | -0.26 1.31 2.10 | 0.00 0.01 0.02 | 0.00 0.00 | -1.34 -1.34", "O6 | -2.27 -1.00 1.15 | -0.04 -0.02 0.01 | 0.01 0.00 | -1.38 -1.39", "O7 | -2.21 1.78 -1.80 | -0.05 -0.01 0.01 | 0.00 0.00 | -1.39 -1.39", "O8 | 0.04 -2.85 -0.67 | 0.01 0.01 0.00 | 0.00 0.00 | -1.38 -1.38", "O9 | 0.23 -1.28 2.74 | 0.00 0.01 -0.01 | 0.00 0.00 | -1.38 -1.38", "O10 | 0.49 1.34 -3.30 | 0.02 -0.01 -0.07 | 0.01 0.00 | -1.37 -1.37", "Hf3 | -0.67 2.92 -2.72 | 0.04 -0.05 0.05 | 0.00 0.00 | 2.76 2.77", "Hf4 | 1.94 3.34 -0.49 | -0.14 -0.01 -0.02 | 0.00 0.00 | 2.74 2.74", "O11 | -4.19 -1.20 -2.38 | -0.01 0.00 0.00 | 0.00 0.00 | -1.35 -1.35", "O12 | 0.65 4.79 0.17 | 0.05 0.11 0.03 | 0.21 0.00 | -1.24 -1.36", "O13 | -0.83 2.25 4.52 | 0.00 0.01 0.01 | 0.00 0.00 | -1.35 -1.36", "O14 | 2.96 4.33 1.14 | 0.00 0.00 0.02 | 0.00 0.00 | -1.41 -1.41"]}, "curves_in_HSE06": {"columns": "x | Q in u½Å | the cell's energy in eV above its own minimum, of Ba_Hf–v_O(+1) | of Ba_Hf–v_O(0). Brackets mark a point that the curve leaves out, as one charge's electrons are changing their state there or before it, and a dash one that wasn't obtained.", "points": ["-1.61 | -4.88 | 2.610 | (7.524)", "-1.20 | -3.62 | 1.407 | 5.397", "-0.79 | -2.40 | 0.607 | 3.611", "-0.40 | -1.21 | 0.151 | 2.202", "0.00 | 0.00 | 0.000 | 1.121", "0.25 | 0.76 | 0.056 | 0.629", "0.50 | 1.51 | 0.213 | 0.279", "0.75 | 2.27 | 0.438 | 0.069", "1.00 | 3.03 | (0.626) | 0.000", "1.36 | 4.10 | (0.807) | 0.138", "1.74 | 5.28 | (1.253) | 0.595", "2.14 | 6.49 | – | 1.394", "2.57 | 7.79 | – | 2.593"]}, "host_crystal": {"primitive_cell_Å": ["5.1136 0.0000 -0.0068", "0.0000 5.1816 0.0000", "-0.8647 0.0000 5.2237"], "supercell_matrix": [[-1, 2, -1], [1, 2, 1], [2, -1, -1]], "nearest_image_Å": 12.4, "means_over_directions_in_r²SCAN": {"optical_permittivity": 4.55, "static_permittivity": 17.6, "mean_longitudinal_optical_phonon_meV": 83}, "masses_of_one_band_and_valley_in_HSE06": {"electron": {"density_of_states": 1.6, "harmonic_mean": 1.3}, "hole": {"density_of_states": 3.1, "harmonic_mean": 2.7}}}, "notes_on_the_results": {"notes_with_values_in_HSE06_unless_they_name_another_method": ["Ba_Hf–v_O(+1) is never the lowest charge (a negative U), by at least 0.26 eV: +2 and 0 are equal at 0.96 eV from the valence band's edge."]}, "run_times": ["HSE06 relaxation and search for lower electronic states in our DFT code, 3 runs (143 atoms): 28 to 35 s each on one H100.", "HSE06 in our DFT code: both charges' relaxations, the points of both curves, and the searches for lower electronic states (143 atoms): 229 s on one H100.", "HSE06 relaxation of the perfect supercell, and band edges in the primitive cell, in our DFT code (144 atoms): 19 s on one H200.", "HSE06 electron–phonon couplings with the band edges in our DFT code (143 atoms): 172 s on one H100.", "DD-r²SCAN in our DFT code: both charges' relaxations, the points of both curves, and the searches for lower electronic states (143 atoms): 288 s on one H100.", "DD-r²SCAN relaxation of the perfect supercell, and band edges in the primitive cell, in our DFT code (144 atoms): 17 s on one H200.", "HISS in our DFT code: both charges' relaxations, the points of both curves, and the searches for lower electronic states (143 atoms): 281 s on one H100.", "HISS relaxation of the perfect supercell, and band edges in the primitive cell, in our DFT code (144 atoms): 49 s on one H200.", "r²SCAN in our DFT code: both charges' relaxations, the points of both curves, and the searches for lower electronic states (143 atoms): 1,314 s on 32 vCPUs (AMD EPYC 9755).", "r²SCAN relaxation of the perfect supercell, and band edges in the primitive cell, in our DFT code (144 atoms): 20 s on 32 vCPUs (AMD EPYC)."]}